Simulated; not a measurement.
{"formula": "SrZnSb", "space_group": "C2/m", "property": "large polarons", "method": {"name": "r²SCAN+rVV10, by Fröhlich's model and Feynman's solution of it, from the band masses, the Born charges and the vibrations at Γ, with the response to a field in r²SCAN", "program": "dft", "known_error": "In our tests on six simple semiconductors and halides, the electrons' coupling lay within 20% of the value that follows from measurements in five (listed by Devreese, arXiv:cond-mat/0004497) and was half of it in CuCl (whose measured phonon we took from memory), and holes, edges of d or f bands and compounds of Pb, Bi or Po weren't tested."}, "notes": ["Spin–orbit coupling is left out. Where an edge is made of the levels of Sb, other than s levels, it can change that carrier's mass severalfold, and the other values change with the mass.", "Masses are in electron masses, at the polar phonons' energy from each band edge, and α is the Fröhlich coupling. The model leaves out short-range forces, which can trap a carrier whatever its α.", "Here k is in the reciprocal vectors of the cell that is given.", "The remaining notes are on the crystal's structure and ground state.", "Without spin–orbit coupling, a narrow gap in r²SCAN+rVV10 of a compound of Sb, Te, Hg or Tl can be too wide as well as too narrow."], "caution": "Some of these results are doubtful; see the notes after them.", "structure": {"cell": {"a": 11.036, "b": 4.645, "c": 6.903, "beta": 99.2}, "sites": [["Sr", "4i", 0.122, 0, 0.2694], ["Zn", "4i", 0.3976, 0, 0.0644], ["Sb", "4i", 0.1731, 0, 0.7631]], "relaxed_in": "r²SCAN+rVV10", "starting_structure": "a calculated one from the Alexandria database"}, "values": {"electron_frohlich_coupling": 0.523, "electron_polaron_binding_meV": 9.6, "electron_polaron_mass_m_e": 0.43, "hole_frohlich_coupling": 0.488, "hole_polaron_binding_meV": 9.1, "hole_polaron_mass_m_e": 0.4, "mean_longitudinal_polar_phonon_meV": 19}, "ground_state": {"method": "r²SCAN+rVV10", "program": "dft", "energy_above_hull_meV_per_atom": 90, "magnetic_order": "none"}, "notes_on_the_results": {"notes": ["ε∞ is 12.69 and ε₀ is 19.2, and 1/ε∞ − 1/ε₀, as a mean over directions, is 0.0269. The longitudinal polar modes that screen most lie between 15 and 22 meV.", "Electrons, at a point near k = (0.04, 0, −0.37): the conductivity mass is 0.38, and α uses ⟨√m⟩² = 0.46. Summed over the polar modes, α is 0.52, and with a mean phonon of 18 meV the length √(ħ/2mω) is 21.2 Å. The polaron is bound by 9.6 meV, and its mass is 0.43. With the band's anisotropy, the coupling is taken to add to the polaron's mass as α = 0.63 would in a round band. By direction and band, the masses run from about 0.23 to 2.4 or more, so one mass stands for them only roughly. Another valley at a point near k = (0.61, 0, −0.03), 0.10 eV further from the gap, is left out.", "Holes, at a point near k = (0.99, 0.08, 0.01): the conductivity mass is 0.36, and α uses ⟨√m⟩² = 0.42. Summed over the polar modes, α is 0.49, and with a mean phonon of 18 meV the length √(ħ/2mω) is 22.1 Å. The polaron is bound by 9.1 meV, and its mass is 0.40. With the band's anisotropy, the coupling is taken to add to the polaron's mass as α = 0.58 would in a round band. By direction and band, the masses run from about 0.18 to 1.4 or more, so one mass stands for them only roughly.", "With so narrow a calculated gap, ε∞ and a light band's mass can be far off, and the polarons' values with them."]}, "run_times": {"this_property": ["r²SCAN+rVV10 finite-difference Γ-point phonons with their ground state (6 atoms, 240 k-points): 48 s on 16 vCPUs (AMD EPYC).", "r²SCAN DFPT permittivity and Born charges with their ground state (6 atoms, 240 k-points, further k-points of its own for the field's response): 57 s on 16 vCPUs (AMD EPYC).", "r²SCAN+rVV10 single point with band energies, 2 runs (6 atoms, 162 k-points): 6 s (bands at 197 k-points) and 9 s (bands at 393 k-points) on 16 vCPUs (AMD EPYC).", "r²SCAN+rVV10 single point with band energies, 5 runs (6 atoms, 162 k-points): from 12 s (bands at 26 k-points) to 19 s (bands at 1 k-point) on 4 vCPUs (Intel Xeon), summing to 78 s.", "Together these used 37 vCPU-minutes."]}}